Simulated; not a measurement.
{"formula": "KPdF6", "space_group": "R-3m", "property": "magnetic ground state among collinear orders", "method": {"name": "r²SCAN", "program": "dft", "known_error": "On oxides and halides that come out as metals without a U in our tests, it told rightly whether a magnet has a net moment or is an antiferromagnet in 25 of 44, and gave moments to 32 of 38 that have no magnetic order. Its competing phases and elements may have used any of our builds. Put on one zero, their energies agreed within 0.13 meV per atom in nine of ten, but about one magnetic run in fifty ended in another state."}, "notes": ["The moments are spins alone, and a site's is that within a sphere whose radius is about 0.4 of its atom's shortest bond.", "Without a U, r²SCAN can turn an insulating oxide or halide with moments into a metal.", "r²SCAN can give a metal moments that are too large, or that the real one lacks, and can choose the wrong order."], "caution": "Some of these results are doubtful; see the notes after them.", "values": {"magnetic_order": "ferromagnetic", "kind_of_order_is_decided_in_this_method": true, "net_moment_μB_per_formula_unit": 1.0, "magnetisation_T": 0.1, "site_moments_μB": {"Pd": 0.35, "F": 0.09}, "spin_polarisation_at_fermi_level_percent": -100, "whole_band_gap_of_the_insulating_spin_eV": 2.92, "list_of_orders": [{"order": "parallel spins", "energy_meV_per_magnetic_atom": 0}, {"order": "spins opposed in 1/6 of the Pd–Pd pairs at 4.93 Å", "energy_meV_per_magnetic_atom": 7.5}, {"order": "spins opposed in 1/3 of the Pd–Pd pairs at 4.93 Å", "energy_meV_per_magnetic_atom": 21}, {"order": "spins opposed in 2/3 of the Pd–Pd pairs at 4.93 Å", "energy_meV_per_magnetic_atom": 45}, {"order": "spins opposed in all of the Pd–Pd pairs at 4.93 Å", "energy_meV_per_magnetic_atom": 72}]}, "structure": {"cell": {"a": 7.453, "c": 7.222}, "sites": [["K", "3a", 0, 0, 0], ["Pd", "3b", 0, 0, 0.5], ["F", "18h", 0.1173, 0.8827, 0.6539]], "relaxed_in": "r²SCAN", "starting_structure": "a calculated one, made by putting other elements into a structure from the Materials Project or the Crystallography Open Database and relaxing it with the learned potential PET-OMat"}, "ground_state": {"method": "r²SCAN", "program": "dft", "energy_above_hull_meV_per_atom": 0}, "notes_on_the_results": {"notes": ["By their coarse meshes of k-points, the list's energies can be several meV off.", "The polarisation is averaged over about 0.1 eV, and is negative since it favours the minority spin.", "This is the lowest state found from eight collinear starts. The list's distances and energies, per Pd, are from rougher runs with fewer k-points, on the structure relaxed from parallel spins. With the two compared states relaxed and with the full k-points, the best other state of short period (spins opposed in 1/3 of the pairs at 4.93 Å) lies 19.1 meV per Pd higher. An order that turns over less often, as with two layers up and two down, or unevenly, as with one spin in four, lies closer to parallel spins, at +7.1 meV per Pd with the full k-points, but isn't counted as the best other state. The list leaves out the state without moments, which lies at +88.", "The Pd ions lie on a symmetry axis and, by a rough count from the net moment, may have their d level partly filled. Uniform strains that split it led to no clearly lower state, but no run started from a Jahn–Teller distortion that alternates from ion to ion. So r²SCAN could have missed a gap that needs such a distortion, or an order of the orbitals or charges.", "It is a half-metal, with its gap in the majority spin."]}}